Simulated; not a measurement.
{"material": "amorphous C₅₁H₂₀Si₁₆N₁₃ at 2.572 g/cm³", "family": "covalent amorphous films", "design": {"base": "C", "second": "H", "second_percent": 20, "third": "Si", "third_percent": 16, "fourth": "N", "fourth_percent": 13, "packing": 91}, "nominal_atomic_percent": {"C": 51.0, "H": 20.0, "N": 13.0, "Si": 16.0}, "method": "One cell of this glass, which learned potentials quenched from the melt and DFT then relaxed. One cell's values scatter about the glass's. Springs hindered gas molecules from forming while it was hot, and where there is Si they also hinder any O from bonding to C or H. The density is an input. So fast a quench leaves far more dangling bonds than a real film has, and the composition may really crystallise or unmix. VASP then calculated the cells in r²SCAN+rVV10 at one k-point, without spin. A cell counts as relaxed if no force is over 0.15 eV/Å. A learned potential proposes how the ions follow a strain or a field, and directions in which it slides are pinned. That can leave one cell's modulus a fifth too high. The moduli are Voigt's averages, an upper bound. Neighbours are counted within 0.4 Å of the sum of their covalent radii but not across four-membered rings, and their means are over the atoms other than hydrogen. The mean bond length averages each kind of bond's median, and leaves out bonds to hydrogen. The formation energy is from the elements' crystals and molecules, whose runs had their own cutoff and k-meshes, with no correction. The electrons' responses are plain r²SCAN's. The spectrum is of independent electrons on a finer mesh, with the empty bands raised by HSE06's shift. The index is at 633 nm, from ε∞ in a finite field, with that spectrum's dispersion. A defect's absorption can pull a cell's index below √ε∞.", "check_against_measurements": {"summary": "Against measurements on deposited films, at their measured densities, this method's mean error, and its root-mean-square error in a change, were: Young's modulus 15% high and 31% (9 cases, and 4 with no value); index 31% high and 76% (10 cases, and 7 with no value); dielectric constant κ 4% low and 23% (13 cases, and 1 with no value). Over amorphous materials of all sorts, they were 1% high and 2% for 50 bond lengths, and 1% high and 13% for 53 coordination numbers. The index did no better than predicting no change. No formation energy or thermal conductivity was compared.", "properties": {"Young's modulus": {"bar": "missed, with an error in a change of 31%, against a bar of 22% and 143% for predicting no change", "least_change_taken_as_resolved": "37%"}, "dielectric constant κ": {"bar": "missed, with an error in a change of 23%, against a bar of 15% and 40% for predicting no change", "least_change_taken_as_resolved": "27%"}, "mean bond length": {"bar": "missed, with an error in a change of 2.7% among films, against a bar of 2% and 22% for predicting no change", "least_change_taken_as_resolved": "4%"}, "mean coordination number": {"bar": "missed, with an error in a change of 13% (15% among films), against a bar of 10% and 69% for predicting no change", "least_change_taken_as_resolved": "17%"}}, "failed": {"refractive index": "an error in a change of 76%, against a bar of 3.5% and 18% for predicting no change"}}, "caution": "Some of these results are doubtful; see the notes after them.", "atoms_in_the_cell": {"C": 59, "H": 23, "N": 15, "Si": 18}, "density_g_per_cm3": 2.572, "youngs_modulus_gpa": 256.411, "mean_coordination": 3.576, "mean_bond_length_angstrom": 1.65, "formation_energy_ev_per_atom": 0.023, "pressure_gpa": 4.216, "bulk_modulus_gpa": 167.542, "shear_modulus_gpa": 102.982, "failures": [], "structure_from_the_learned_potential": {"cubic_cell_side_angstrom": 9.777, "positions_angstrom": {"C": [[6.721, 6.683, 1.24], [3.508, 1.023, 6.728], [8.908, 9.56, 7.179], [7.804, 0.816, 7.249], [4.298, 3.188, 4.952], [9.566, 7.377, 5.901], [4.726, 1.672, 7.369], [4.304, 7.354, 8.62], [7.091, 1.065, 3.704], [6.121, 9.145, 6.162], [7.67, 1.052, 4.986], [4.644, 8.999, 5.579], [9.239, 5.846, 5.949], [6.01, 4.281, 3.708], [5.378, 4.271, 5.002], [4.003, 0.678, 5.322], [9.74, 2.34, 7.659], [6.85, 2.893, 6.613], [8.489, 8.285, 6.508], [5.774, 6.238, 6.111], [3.652, 4.929, 6.409], [7.634, 2.604, 1.256], [5.786, 1.48, 3.734], [0.228, 4.79, 8.081], [0.342, 1.228, 8.686], [3.6, 3.579, 6.234], [6.49, 7.126, 5.419], [9.68, 3.563, 8.441], [9.587, 9.774, 8.524], [8.652, 5.105, 4.723], [8.415, 2.11, 6.823], [1.171, 7.474, 6.542], [5.021, 1.81, 5.009], [9.338, 4.228, 3.643], [7.155, 8.154, 6.162], [0.624, 5.183, 6.692], [2.987, 5.937, 7.3], [5.857, 1.814, 6.318], [2.799, 9.563, 7.221], [1.353, 1.605, 0.028], [2.042, 8.648, 6.217], [6.397, 5.311, 7.031], [5.475, 4.964, 2.58], [6.327, 4.088, 6.284], [6.084, 7.64, 4.09], [3.951, 6.625, 4.509], [5.143, 8.464, 8.716], [4.63, 5.575, 5.439], [6.758, 0.653, 6.2], [1.638, 6.248, 6.838], [3.538, 8.428, 6.535], [4.628, 8.039, 4.312], [3.422, 2.472, 7.17], [6.13, 2.452, 0.9], [6.475, 8.416, 9.072], [6.935, 5.385, 8.256], [6.667, 5.46, 1.839], [3.715, 7.249, 7.389], [8.707, 1.838, 5.356]], "H": [[6.727, 8.477, 3.821], [1.379, 2.677, 0.217], [1.038, 4.331, 6.144], [7.894, 4.481, 5.176], [7.24, 4.408, 8.623], [2.346, 1.378, 9.397], [8.171, 2.513, 0.31], [4.771, 9.399, 8.323], [0.761, 2.406, 6.911], [6.071, 2.101, 9.646], [2.923, 6.74, 4.851], [7.383, 0.941, 8.243], [7.012, 9.284, 8.738], [9.061, 8.834, 3.596], [4.987, 1.504, 8.4], [8.079, 5.871, 4.194], [9.639, 0.184, 6.462], [6.185, 6.874, 3.351], [2.914, 2.688, 8.096], [6.943, 3.745, 3.622], [2.534, 9.44, 8.259], [9.376, 3.419, 9.457], [8.413, 5.806, 6.641]], "N": [[9.002, 7.171, 9.408], [1.813, 2.277, 4.272], [5.164, 9.495, 1.709], [1.535, 9.151, 4.959], [0.883, 6.906, 2.979], [3.787, 2.564, 2.067], [1.819, 6.41, 0.169], [3.433, 7.316, 1.917], [0.024, 1.341, 2.648], [2.487, 4.742, 2.939], [9.679, 4.92, 1.209], [0.978, 8.86, 1.094], [2.695, 0.189, 2.68], [3.972, 4.519, 0.013], [8.024, 9.362, 1.274]], "Si": [[7.333, 6.799, 9.295], [5.097, 1.435, 2.065], [8.173, 1.066, 2.165], [0.342, 8.047, 4.211], [8.256, 4.272, 1.951], [4.764, 3.713, 1.148], [3.794, 5.899, 2.84], [9.315, 8.736, 0.204], [2.438, 0.657, 4.307], [0.103, 2.457, 4.019], [3.322, 5.873, 9.189], [1.322, 0.643, 1.669], [3.049, 3.214, 3.494], [1.771, 7.434, 1.532], [3.955, 8.75, 2.657], [0.806, 5.195, 2.715], [6.493, 8.53, 1.188], [0.277, 5.832, 9.564]]}}, "structure_relaxed_by_dft": {"cubic_cell_side_angstrom": 9.777, "positions_angstrom": {"C": [[6.742, 6.685, 1.228], [3.436, 1.035, 6.751], [8.889, 9.551, 7.246], [7.749, 0.797, 7.338], [4.286, 3.175, 4.944], [9.537, 7.361, 5.9], [4.634, 1.719, 7.405], [4.537, 7.43, 8.302], [7.025, 0.964, 3.752], [5.941, 9.011, 6.567], [7.577, 0.877, 5.069], [4.55, 8.981, 5.614], [9.215, 5.835, 5.943], [6.028, 4.305, 3.722], [5.369, 4.242, 5.004], [3.958, 0.671, 5.356], [9.687, 2.325, 7.662], [6.848, 2.847, 6.6], [8.466, 8.27, 6.561], [5.844, 6.197, 6.067], [3.66, 4.953, 6.399], [7.658, 2.555, 1.264], [5.747, 1.443, 3.769], [0.273, 4.765, 8.067], [0.315, 1.228, 8.714], [3.559, 3.609, 6.206], [6.539, 7.127, 5.414], [9.694, 3.55, 8.439], [9.588, 9.76, 8.567], [8.634, 5.152, 4.677], [8.312, 2.095, 6.858], [1.133, 7.46, 6.528], [4.984, 1.774, 5.035], [9.333, 4.214, 3.644], [7.164, 8.094, 6.253], [0.619, 5.161, 6.667], [2.975, 5.958, 7.278], [5.801, 1.778, 6.364], [2.714, 9.566, 7.225], [1.342, 1.61, 0.043], [1.961, 8.666, 6.204], [6.434, 5.265, 7.01], [5.544, 4.992, 2.609], [6.328, 4.046, 6.268], [6.109, 7.733, 4.121], [3.99, 6.639, 4.501], [5.441, 8.652, 8.127], [4.647, 5.578, 5.425], [6.668, 0.559, 6.345], [1.62, 6.238, 6.813], [3.422, 8.438, 6.473], [4.643, 8.076, 4.342], [3.329, 2.502, 7.139], [6.153, 2.46, 0.907], [6.611, 8.436, 8.996], [6.945, 5.322, 8.263], [6.742, 5.458, 1.81], [3.699, 7.265, 7.28], [8.591, 1.75, 5.38]], "H": [[6.731, 8.601, 3.902], [1.392, 2.688, 0.223], [1.026, 4.306, 6.105], [7.808, 4.572, 5.084], [7.186, 4.347, 8.69], [2.334, 1.355, 9.41], [8.216, 2.41, 0.33], [4.875, 9.523, 8.464], [0.683, 2.378, 6.881], [6.06, 2.066, 9.666], [2.946, 6.743, 4.808], [7.371, 0.943, 8.353], [7.394, 9.132, 8.771], [8.976, 8.784, 3.566], [4.865, 1.589, 8.453], [8.163, 5.957, 4.1], [9.604, 0.175, 6.516], [6.243, 7.037, 3.306], [2.793, 2.736, 8.052], [6.985, 3.796, 3.641], [2.478, 9.419, 8.273], [9.434, 3.415, 9.472], [8.39, 5.77, 6.636]], "N": [[9.066, 7.126, 9.422], [1.781, 2.284, 4.273], [5.137, 9.518, 1.651], [1.435, 9.171, 4.936], [0.886, 6.896, 2.978], [3.801, 2.609, 2.039], [1.908, 6.468, 0.13], [3.456, 7.34, 1.929], [9.773, 1.295, 2.683], [2.513, 4.757, 2.956], [9.773, 4.886, 1.194], [0.983, 8.86, 1.138], [2.709, 0.223, 2.69], [4.126, 4.742, 0.083], [8.01, 9.285, 1.313]], "Si": [[7.39, 6.786, 9.243], [5.091, 1.44, 2.067], [8.142, 0.984, 2.199], [0.284, 8.035, 4.19], [8.319, 4.236, 1.91], [4.8, 3.744, 1.127], [3.835, 5.91, 2.825], [9.323, 8.7, 0.245], [2.395, 0.654, 4.32], [0.053, 2.429, 4.035], [3.466, 6.052, 9.145], [1.316, 0.653, 1.686], [3.031, 3.213, 3.486], [1.794, 7.439, 1.54], [3.968, 8.78, 2.668], [0.833, 5.184, 2.726], [6.432, 8.534, 1.039], [0.38, 5.822, 9.543]]}}, "notes_on_the_results": {"known_limit": "A later test found that the cells of amorphous C₅₁H₂₀Si₁₆N₁₃ at 2.572 g/cm³ (a packing of 91) have partly unmixed. On average, C is 69% of the atoms in a cell's richer half and 27% in the other, where a random mix would give about 59% and 43%. The means over the cells may therefore depend on their size, and needn't be a uniform film's. "}, "run_times": ["melt and quenches on learned NEPs in LAMMPS, and an anneal on PET-MAD-S 1.6, 6 runs (114 to 116 atoms): 7,680 to 7,791 s each on 4 vCPUs (AMD EPYC).", "r²SCAN+rVV10 relaxation in VASP, 6 runs (114 to 116 atoms): 301 to 735 s each on 16 vCPUs (AMD EPYC, Intel Xeon).", "r²SCAN response to a field in VASP, with no result, 3 runs: 59 to 3,439 s each on 16 vCPUs (AMD EPYC).", "r²SCAN+rVV10 elastic constants in VASP, 6 runs (114 to 116 atoms): 540 to 908 s each on 16 vCPUs (AMD EPYC, Intel Xeon).", "HSE06 levels in VASP, 4 runs (114 to 116 atoms): 82 to 105 s each on 16 vCPUs (AMD EPYC, Intel Xeon).", "r²SCAN optical spectrum in VASP, 4 runs (114 to 116 atoms): 194 to 467 s each on 16 vCPUs (AMD EPYC, Intel Xeon).", "r²SCAN response to a field in VASP (114 atoms): 1,104 s on 16 vCPUs (AMD EPYC).", "r²SCAN+rVV10 force constants in VASP (114 atoms): 446 s on 16 vCPUs (AMD EPYC)."]}